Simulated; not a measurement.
{"formula": "Pb", "space_group": "Fm-3m", "property": "the elastic constants, and the bulk, shear and Young's moduli", "method": {"name": "small strains, starting from the crystal as relaxed in OFR2", "program": "VASP 6.6.1", "run_in": "OFR2", "as_run": ["VASP strained the relaxed crystal, in OFR2."], "in_general": "The cell is strained slightly along each independent direction, its atoms are relaxed, and the elastic constants are read from the stresses, in the ground state's own method and magnetic order. The moduli are Hill's means for a dense polycrystal at 0 K. They say how a perfect crystal gives at first, and nothing of when it yields or breaks. Our DFT code, VASP or ABINIT gives the forces and stresses, and our own scripts fit the constants to them. Outside our DFT code they also relax the atoms, and they correct VASP's stress for its cutoff."}, "notes": ["VASP strained the relaxed crystal, in OFR2."], "caution": "Some of these results are doubtful; see the notes after them.", "structure": {"cell": {"a": 4.932}, "sites": [["Pb", "4a", 0, 0, 0]], "relaxed_in": "OFR2", "starting_structure": "a measured one from the Crystallography Open Database"}, "values": {"bulk_modulus_in_GPa": 50, "shear_modulus_in_GPa": 12, "Young's_modulus_in_GPa": 33}, "notes_on_the_results": {"notes": ["Elastic constants in GPa (atoms relaxed under strains of about 2%): C₁₁ = 57.5, C₁₂ = 46.1, C₄₄ = 18.9.", "A polycrystal, by Hill's mean: bulk modulus 49.9 GPa, shear modulus 11.7 GPa, Young's modulus 32.6 GPa, Poisson's ratio 0.39. The crystal is so anisotropic that the mean is only a rough guide, since Reuss's and Voigt's bounds put the shear modulus between 9.8 and 13.6 GPa."]}, "run_times": {"this_calculation": ["The learned potential PET-OMat, finite-difference Hessian to precondition DFT's relaxation, 2 runs (1 atom): 1 s each on 4 vCPUs (AMD EPYC).", "VASP, OFR2 relaxation in a fixed cell for the elastic constants, 2 runs (1 atom, 23×23×23 k-mesh, 1 step): 8.8 to 11 min each on 16 vCPUs (AMD EPYC).", "Together these used 5.2 vCPU-hours."]}}